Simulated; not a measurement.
{"film": "Rh", "face": "Rh(111)", "precursor": "[RhCl(CO)2]2", "co_reactants": ["CH3CH(CH3)OH"], "about": "A calculated cycle of thermal atomic layer deposition (ALD), in growth on one face of the film itself, so it says nothing of nucleation on another material. Its values are calculated, and use a measurement only where they say so. The precursor and the process may never have been tried, and volatility wasn't calculated. * marks an adsorbed species, (g) a gas and (s) a solid. Formulas show which atoms are joined, and no multiple bonds.", "caveat": "In rev-vdW-DF2's tests of this slab with Cl, CO and an adatom, a finer k-mesh than the energies' moved an energy of adsorption by up to 0.01 eV (0.6%), a wider cell (where the site was the same) by 0.04 eV (2.1%), and more held layers by 0.06 eV (3.0%), where the percentages are of those energies' mean size. The clean slab has no moment in rev-vdW-DF2, but r²SCAN+rVV10 has a magnetic state that is 3 meV an atom lower, which isn't used.", "series": ["Thermal ALD on Rh(111) with CH3CH(CH3)OH, in which the metal's precursor changes", "Thermal ALD on Rh(111) from [RhCl(CO)2]2, in which the co-reactant changes", "Thermal ALD from [RhCl(CO)2]2 and CH3CH(CH3)OH, in which the film or its face changes"], "conditions": "[RhCl(CO)2]2 at 10 Pa for 2 s, then CH3CH(CH3)OH at 100 Pa for 10 s, each followed by 5 s in vacuum. Single RhCl(CO)2 units are in equilibrium with larger molecules, which are taken to land as such units with no barrier.", "method": {"slab": "The slab was cut from the crystal at rev-vdW-DF2's lattice (a = 3.811 Å), and is 6.6 Å thick, with its lowest 50% of atoms held.", "dft": "Plane-wave PAW DFT in our DFT code. Each adsorbed fragment and each step was calculated alone on a slab about 11 to 14 Å wide. Learned potentials proposed poses and paths, and rev-vdW-DF2 gave the structures and the adsorbates' harmonic vibrations. r²SCAN+rVV10, optB88-vdW and RPBE are single points on those. optB88-vdW is close kin to rev-vdW-DF2, so their agreement shows little. RPBE has no dispersion, and can leave a molecule unbound on those structures, which acts as a false barrier to its landing, so its kinetics means little for bulky precursors.", "network": "The steps were listed by rule: the loss of each ligand, the scissions of small fragments, chosen transfers of H and of ligands, and the ways to volatile products. A step outside that list may be faster. A metal complex or silane that any of our cycles doses is taken only in the pose in which it lands, even where a step makes it on the face. Some have a form that is lower by 0.2 to about 2 eV, so such a step can be far too slow. A larger ligand breaks down only by the one or two routes that a rough search with the learned potential PET-MAD found easiest, and takes H in one order. That choice matters: for one Ru precursor, adding other cycles' carbon fragments cut the growth 7 to 600 times, and the precursor's own deposition thousands of times.", "rates": "Harmonic transition-state theory, on the adsorbates' own modes less a saddle's lowest, with those under 50 cm⁻¹ raised to that, and ideal gases with their full entropy. There's no tunnelling, and equivalent paths count once. Diffusion and a molecule's landing in its adsorbed state are assumed to have no barrier. An atom joins or leaves a solid, with no barrier, as a bare adatom. On a flat face a lone one usually lies well above the solid, so the last ligand may leave more easily at a real step or island. A metal atom can also do so with one of the face's O, as at a kink, and in a further run with one halogen. Either can give etching, which may or may not be real. Where DFT's layers of a compound film's own elements, or of Al or Zn, gather into islands, atoms also pass straight between those and the solids, which can speed etching as well as growth, though a step's values are a lone adatom's. Other atoms first have to leave theirs.", "simulation": "Our own mean-field rate equations, with 15 sites a nm² and nothing fitted to measurements, ran from the clean face for up to 100 cycles. Residues can go on building up for thousands, so even a growth that isn't marked as still changing may later fall, or stop. By-products never return, one with a metal, Si or B but no C or H leaves no faster than its vapour pressure in that functional allows (where it isn't also a reactant, and the calculated solids and 100 Pa of O2 can make it up; RPBE's is often many powers of ten above the others', and can give false etching), and the face keeps its structure. In a cycle, residues stay on top and block the face, and a solid that their chemical potentials favour is only noted. The precursor was also run by itself, on the steps that all its cycles on this face share, and once more with its metal's carbides, nitrides, oxides and phosphides free to grow and one atomic layer of the film within reach. Any carbon of its own can also become graphite, with no barrier, in a third such run, and in no other. In those three its own O, and its N except on a nitride, are crowded as its other fragments are. No other solid has a surface of its own, so the model can miss the growth of an oxide that ends a real window. The cycles ended sooner only where they repeated exactly, or were very slow to integrate. Any others are marked as still changing if their deposit varied by over 5% plus 0.005 atoms a nm² in the last 30, unless they swing. A swing's mean can depend on the time steps. Bare foreign adatoms that are under 1e-20 a site name no solid, unless the face also holds islands of them, or bare carbon chains. A gas whose solids weren't calculated is assumed to have another halide's vapour pressure: RhCl3 takes RhI3's. In rev-vdW-DF2 at 300 °C, 37 pairs of one metal's like chlorides, bromides and iodides, of which at least one was under 100 Pa, differed by a mean 0.8 powers of ten (6% of the free energy of vaporisation), and Mo's and Rh's fluorides by up to 4.", "crowding": "A fragment's binding weakens as in DFT's layers of it, or of one with the same two or more atoms other than H, and steeply beyond the densest, which a small cell can make too sharp for a large ligand. Any other, and NH3, is raised by the layer's spreading pressure times its van der Waals footprint, and if it's volatile by at most its binding. Any attraction in DFT's layers is left out, unless single atoms gather into islands. A gas with a calculated vapour pressure counts as volatile above 1e-4 Pa, a sharp switch that can itself start or stop the growth. Only this cycle's own layers lend their curves, so another cycle on this face may crowd the same fragment differently. A molecule that may lie on top of the layer takes almost no room, so one that evaporates slowly can pile up past a layer. A metal complex's saddle is raised as its reactants are, and any other by the mean of its two sides. There are no hydrogen bonds between unlike species, so NH3 and H2O are hindered too much. In 5678 of our rev-vdW-DF2 calculations of a fragment or a saddle in a layer of another, made after this rule was chosen, the mean rise was 0.52 eV, and 0.80 eV by this rule, whose mean error was 0.50 eV (77% of the rises' mean size). 40% of those layers were of O, CO, Cl or F, and 75% on pure metals. A full layer can jam, since a step's products need their whole size in it, which can give a false lack of growth. Growth can be very sensitive to those sizes: making one residue 7% smaller cut one cycle's a hundredfold, and giving fragments that differ only in H their own sizes, in place of one, moved some onsets by over 200 K, in several functionals alike. The model also assumes that H crowds only H, that bare metal atoms crowd only each other, that a co-reactant's own O, N, halogen, Si, B, Al or Zn species crowd only each other (but for O beside a halide or oxide precursor), and that all the rest crowd each other. In DFT's layers those groups do crowd each other. The assumption stands in for a real layer's defects and for reactions on top of it, so the groups' amounts can add up to more than a real face holds. One further run has a single group. Where a layer was calculated in two cells, and its lone fragment binds more strongly in the wider one than in the narrower, that gain is left out, as is any smaller repulsion."}, "checks_against_measurements": ["This model missed our pass mark against published processes (70% of each outcome right, and temperatures within 50 K, better than guessing their median and 75% in order). So did an earlier version, whose cases guided its changes. It ran at its own doses, on flat faces, and is fitted to no case, but wasn't built blind to any. Growth counted, self-limited or not, at any temperature that the paper tried, unless one foreign solid stayed favoured. The figures are rev-vdW-DF2's. Its new cases are too few for a pass. Of 6 processes that grew the metal, it grew it in 3, but all of those are just old cases with one more dose. In 6 that grew an oxide or a nitride, it grew no metal, but nothing else either. For 7 precursors, its temperatures of decomposition were a mean 219 K from the published ones (42% of the absolute temperature; +162 K with its sign), or 120 K (23%; +40 K) if their carbon can become graphite, against 85 K for guessing their median. Many of the published ones are only upper bounds, and one is disputed. On the old cases, which are no test of the changes, it grew the metal in 19 of the 24 that did (RPBE in 4, and rev-vdW-DF2 in 2 if every adsorbate crowds every other), and wrongly in 3 of the 11 that didn't. It was off by 78 K (16%; +58 K) in 18 lowest reported temperatures of growth, against 47 K for guessing, and by 267 K (50%; +255 K) in 8 of decomposition, or 126 K (24%; +37 K) with graphite, against 86 K. Temperatures outside 50 to 650 °C count as those ends, and without graphite 9 of the 15 precursors didn't decompose below 650 °C. Most of the processes that grew the metal burn the ligands of Ru, Rh or Ir, and none confirms the model's growth from a chloride, or of a silicide or an aluminide.", "Against the tabulated enthalpies of 26 whole reactions of 12 precursors (halides, carbonyls and RuO₄), for each molecule of precursor, the mean absolute error was 1.57 eV (47% of the mean size) in rev-vdW-DF2, 1.59 (47%) in r²SCAN+rVV10, 1.94 (57%) in optB88-vdW and 1.76 (52%) in RPBE. Every one was too far uphill in every method, so the methods' spread doesn't show this error. VASP repeated three of them in all but RPBE, and was a further 0.05 to 0.36 eV uphill (2% to 13% of the error). In rev-vdW-DF2, 93 differences between them of over 0.3 eV (5.1 on average) were 15% off, and 95% had the right sign. So rev-vdW-DF2 missed our pass mark (0.5 eV and 15%). For 3 that burn two precursors' ligands, the mean absolute error was 5.53 eV (8.9% of the mean size) in rev-vdW-DF2, 4.46 (7.1%) in r²SCAN+rVV10, 5.67 (9.1%) in optB88-vdW and 4.88 (7.8%) in RPBE. So rev-vdW-DF2 missed our pass mark (the same).", "Against 15 barriers of small molecules on Ru, Rh, Ir and NiAl, derived from measurements (three are those of functionals that match molecular beams, one of them RPBE), the mean absolute error was 0.41 eV (46% of the mean size) in rev-vdW-DF2, 0.50 (55%) in r²SCAN+rVV10, 0.35 (39%) in optB88-vdW and 0.16 (18%) in RPBE. On average rev-vdW-DF2 put the 7 from the gas 0.56 eV (77%) too low, the 5 splittings on the surface 0.29 eV (31%) too low and the 3 recombinations 0.28 eV (22%) too high. In rev-vdW-DF2, 29 differences between them of over 0.2 eV (0.87 on average) were 58% off, and 86% had the right sign. So rev-vdW-DF2 missed our pass mark (0.2 eV and 25%, with differences under 50% off and 85% right in sign). RPBE met it. Trends between faces are barely tested. No measured case had a halogen, a precursor or a large ligand, or was on Mo or a silicide.", "Against 9 binding energies of H, O and small molecules on Ru, Rh and Ir, derived from measurements, the mean absolute error was 0.33 eV (29% of the mean size) in rev-vdW-DF2, 0.49 (43%) in r²SCAN+rVV10, 0.33 (29%) in optB88-vdW and 0.29 (25%) in RPBE. In rev-vdW-DF2, all of them were too strong. RPBE's error is mostly that of NH₃ and two alkanes, which it binds too weakly or not at all. In rev-vdW-DF2, 7 differences between them of over 0.2 eV (0.61 on average) were 25% off, and 100% had the right sign. So rev-vdW-DF2 missed our pass mark (0.2 eV and 25%, with differences under 50% off and 85% right in sign). Trends between faces are barely tested. No measured case had a halogen, a precursor or a large ligand, or was on Mo or a compound."], "this_network": {"fragments": 58, "steps": {"with a saddle": 81, "with no saddle on their lowest proposed path": 3, "with an estimated top": 2, "dropped, since a fragment of theirs falls apart by itself": 1}, "layers": 11}, "how_steps_are_given": "Each functional's list is the reaction energy and the barrier (electronic, in eV), and log10 of the rate constant per second at 200, 300 and 400 °C. All are for the bare face, and count from reactants that lie apart, so crowding changes them. A rate is the constant times each reactant's coverage, and a landing's is for one site at its dose's pressure. The bonds and the prefactor are rev-vdW-DF2's, and the prefactor goes with the electronic barrier at 300 °C. The lists of fastest steps rank only scissions, chosen transfers and desorption, and not additions or most other reverse steps, which may be faster.", "cycle": {"simulation": "rev-vdW-DF2's at 250 °C", "outcome": "unlimited growth", "its last cycle's balance for each Rh atom, to two figures, without traces but with side reactions, which an endless supply of gas can make huge": "RhCl(CO)2(g) → Rh(s) + 0.5 Cl2(g) + 2 CO(g)", "doubt": "For its gases to leave at 250 °C, the model's crowding has to weaken their binding: Cl2's by at least 2.6 eV. On a real face they may stay, or react in another way.", "route": "One closed route along that cycle's net flows, for one unit of Rh. Others run beside it, so its net reaction needn't be the balance. On balance this route takes up no CH3CH(CH3)OH.", "net": {"reaction": "RhCl(CO)2(g) → Rh(s) + 1/2 Cl2(g) + 2 CO(g)", "electronic energy, and free energy at 200, 300 and 400 °C with each gas at 1 bar, in eV": {"rev-vdW-DF2": [1.33, 0.39, 0.22, 0.04], "r²SCAN+rVV10": [1.46, 0.52, 0.35, 0.18], "optB88-vdW": [1.31, 0.38, 0.2, 0.03], "RPBE": [1.7, 0.77, 0.59, 0.42]}, "agreement": "The functionals agree on the sign at 300 °C, where they differ by up to 0.39 eV, or 115% of its mean size.", "by_other_methods": {"about": "Enthalpy at 298 K, partly from measurement. The gases and the solid's free atoms are in each method, in Gaussians, with rev-vdW-DF2's vibrations. The atoms condense by their elements' measured enthalpies of sublimation (CRC Handbook, 2000), and a compound forms from its elements in rev-vdW-DF2. It has no spin–orbit coupling, whose lowering of a heavy atom would put deposition further downhill. No rate or simulation uses it. Against the tabulated enthalpies of 12 reductions of gaseous halides and oxides by H₂, the mean absolute error was 0.46 eV (20% of the mean size) in ωB97M-V, 0.55 (23%) in ωB97M(2) and 0.35 (15%) in CCSD(T). So ωB97M-V missed our pass mark (0.5 eV and 15%). On the 26 reactions by which the slabs' methods were checked, the mean absolute error was 0.72 eV (21% of the mean size) in ωB97M-V, 0.85 (25%) in ωB97M(2) and 0.32 (9.4%) in CCSD(T). On the 3 that burn ligands, the mean absolute error was 1.68 eV (2.7% of the mean size) in ωB97M-V, 1.68 (2.7%) in ωB97M(2) and 0.32 (2.1%) in CCSD(T) (on the 1 that gave a value). No scored case had Rh or Ir.", "enthalpy_at_25_°C_eV": {"CCSD(T)": 0.54, "ωB97M-V": 0.2, "ωB97M(2)": 0.73}}}, "doses": [{"dose": "[RhCl(CO)2]2", "sum": "RhCl(CO)2(g) → Rh(s) + 1/2 Cl2(g) + 2 CO(g)", "steps": [{"step": "RhCl(CO)2(g) → RhCl(CO)2*", "rev-vdW-DF2": [-3.58, 0.0, -1.6, 0.5, 2.0], "r²SCAN+rVV10": [-4.14, 0.0, -2.8, -0.5, 1.1], "optB88-vdW": [-3.53, 0.0, -1.8, 0.4, 1.8], "RPBE": [-1.92, 0.0, 1.5, 3.0, 3.6]}, {"step": "RhCl(CO)2* → RhCl(CO)* + CO*", "rev-vdW-DF2": [-0.39, 0.29, 10.1, 10.6, 11.0], "r²SCAN+rVV10": [-0.37, 0.31, 9.8, 10.4, 10.8], "optB88-vdW": [-0.37, 0.27, 10.2, 10.7, 11.1], "RPBE": [-0.46, 0.26, 10.4, 10.9, 11.2], "bonds_at_the_saddle": "Rh–C 2.51 Å", "log10_prefactor": 13.1}, {"step": "RhCl(CO)* → RhCl* + CO*", "rev-vdW-DF2": [0.47, 0.49, 7.5, 8.4, 9.0], "r²SCAN+rVV10": [0.51, 0.51, 7.3, 8.2, 8.9], "optB88-vdW": [0.5, 0.53, 7.1, 8.1, 8.7], "RPBE": [0.54, 0.63, 6.1, 7.2, 8.0], "bonds_at_the_saddle": "Rh–O 2.75 Å", "log10_prefactor": 12.7}, {"step": "RhCl* → Rh* + Cl*", "rev-vdW-DF2": [-0.02, 0.23, 10.1, 10.5, 10.8], "r²SCAN+rVV10": [-0.03, 0.24, 10.0, 10.4, 10.8], "optB88-vdW": [0.03, 0.26, 9.7, 10.2, 10.6], "RPBE": [0.07, 0.32, 9.2, 9.7, 10.2], "bonds_at_the_saddle": "Rh–Cl 2.86 Å", "log10_prefactor": 12.5}, {"step": "CO* → CO(g)", "times": "2", "rev-vdW-DF2": [2.1, 2.1, -5.7, -1.9, 0.7], "r²SCAN+rVV10": [2.3, 2.3, -7.8, -3.7, -0.8], "optB88-vdW": [2.0, 2.0, -4.6, -1.0, 1.5], "RPBE": [1.58, 1.58, -0.2, 2.7, 4.6], "log10_prefactor": 16.6}, {"step": "2 Cl* → Cl2(g)", "times": "1/2", "note": "No minimum was found for Cl2*, whose pieces stand for it.", "rev-vdW-DF2": [4.38, 4.38, -30.0, -22.0, -16.4], "r²SCAN+rVV10": [5.01, 5.01, -36.7, -27.6, -21.2], "optB88-vdW": [4.31, 4.31, -29.2, -21.4, -15.9], "RPBE": [3.31, 3.31, -18.7, -12.7, -8.5], "log10_prefactor": 16.4}, {"step": "Rh* → Rh(s)", "reaction_energy_eV": {"rev-vdW-DF2": -1.55, "r²SCAN+rVV10": -1.62, "optB88-vdW": -1.47, "RPBE": -1.36}}]}]}, "competing_reactions": {"fastest_steps_of_each_reactant_and_ligand": {"RhCl(CO)2*": [{"step": "RhCl(CO)2* → RhCl(CO)* + CO*", "values": "as above"}, {"step": "RhCl(CO)2* → Rh(CO)2* + Cl*", "rev-vdW-DF2": [-0.25, 0.23, 10.1, 10.5, 10.8], "r²SCAN+rVV10": [-0.31, 0.25, 9.9, 10.3, 10.7], "optB88-vdW": [-0.15, 0.24, 10.1, 10.5, 10.8], "RPBE": [-0.09, 0.19, 10.5, 10.9, 11.1], "bonds_at_the_saddle": "Rh–Cl 3.29 Å", "log10_prefactor": 12.6}, {"step": "RhCl(CO)2* + H* → Rh(CO)2* + HCl*", "note": "Its lowest proposed path only rose, with no saddle, so the barrier is a lower bound for that path.", "rev-vdW-DF2": [1.27, 0.7], "r²SCAN+rVV10": [1.42, 1.99, -5.5, -1.8, 0.8], "optB88-vdW": [1.28, 1.62, -1.6, 1.5, 3.6], "RPBE": [1.2, 1.36, 1.2, 3.8, 5.5], "log10_prefactor": 15.7}, {"step": "RhCl(CO)2* → RhCl(CO)2(g)", "rev-vdW-DF2": [3.58, 3.58, -19.3, -12.8, -8.3], "r²SCAN+rVV10": [4.14, 4.14, -25.3, -17.7, -12.5], "optB88-vdW": [3.53, 3.53, -18.9, -12.4, -8.0], "RPBE": [1.92, 1.92, -1.7, 1.7, 4.1], "log10_prefactor": 18.6}], "CH3CH(CH3)OH*": [{"step": "CH3CH(CH3)OH* → CH3CH(CH3)OH(g)", "rev-vdW-DF2": [0.83, 0.83, 8.3, 9.7, 10.6], "r²SCAN+rVV10": [1.03, 1.03, 6.1, 7.9, 9.1], "optB88-vdW": [0.9, 0.9, 7.6, 9.1, 10.1], "RPBE": [-0.06, 0.0, 13.0, 13.1, 13.1], "log10_prefactor": 17.0}, {"step": "CH3CH(CH3)OH* → CH3CH(CH3)O* + H*", "rev-vdW-DF2": [-0.29, 0.79, 6.6, 7.7, 8.5], "r²SCAN+rVV10": [-0.42, 0.83, 6.2, 7.4, 8.2], "optB88-vdW": [-0.26, 0.84, 6.2, 7.3, 8.1], "RPBE": [0.01, 0.97, 4.8, 6.2, 7.2], "bonds_at_the_saddle": "O–H 1.54 Å", "log10_prefactor": 14.7}, {"step": "CH3CH(CH3)OH* → CH3CH(CH2)OH* + H*", "rev-vdW-DF2": [0.0, 0.68, 6.4, 7.4, 8.1], "r²SCAN+rVV10": [-0.11, 0.63, 6.9, 7.8, 8.5], "optB88-vdW": [0.08, 0.78, 5.2, 6.4, 7.3], "RPBE": [0.27, 0.92, 3.8, 5.2, 6.3], "bonds_at_the_saddle": "C–H 1.49 Å", "log10_prefactor": 13.3}], "CO*": [{"step": "CO* → CO(g)", "values": "as above"}, {"step": "CO* → C* + O*", "rev-vdW-DF2": [0.96, 2.8, -16.9, -11.8, -8.2], "r²SCAN+rVV10": [0.79, 2.83, -17.2, -12.1, -8.4], "optB88-vdW": [1.0, 2.84, -17.4, -12.2, -8.5], "RPBE": [1.24, 3.04, -19.5, -13.9, -10.0], "bonds_at_the_saddle": "C–O 1.86 Å", "log10_prefactor": 12.8}]}, "the_precursor_alone": {"about": "One dose and purge of the precursor on the clean face at 400 °C, in rev-vdW-DF2's simulation.", "gases_given_off_less_taken_up_per_nm2": {"CO(g)": 460, "RhCl(CO)2(g)": -220, "Cl2(g)": 110, "[RhCl(CO)2]2(g)": -4.0, "Cl(g)": 0.0063}, "left_on_each_nm2": {"Cl*": 7.1}, "doubt": "For its gases to leave at 400 °C, the model's crowding has to weaken their binding: Cl2's by at least 2.1 eV. On a real face they may stay, or react in another way.", "one_of_its_routes": "RhCl(CO)2(g) → Rh(s) + 1/2 Cl2(g) + 2 CO(g)", "steps": [{"step": "RhCl(CO)2(g) → RhCl(CO)2*", "values": "as above"}, {"step": "RhCl(CO)2* → RhCl(CO)* + CO*", "values": "as above"}, {"step": "RhCl(CO)* → RhCl* + CO*", "values": "as above"}, {"step": "RhCl* → Rh* + Cl*", "values": "as above"}, {"step": "CO* → CO(g)", "times": "2", "values": "as above"}, {"step": "2 Cl* → Cl2(g)", "times": "1/2", "values": "as above"}, {"step": "Rh* → Rh(s)", "values": "as above"}]}, "by_thermodynamics": {"about": "Each reactant's most favourable overall reaction by itself or with the film, whatever its rate, among the calculated solids and this network's gases, by rev-vdW-DF2's free energy at 300 °C.", "[RhCl(CO)2]2": {"reaction": "[RhCl(CO)2]2(g) → 2 Rh(s) + 2 C(s) + 2 CO2(g) + Cl2(g)", "electronic energy, and free energy at 200, 300 and 400 °C with each gas at 1 bar, in eV": {"rev-vdW-DF2": [-0.03, -0.9, -1.07, -1.24], "r²SCAN+rVV10": [0.23, -0.64, -0.81, -0.98], "optB88-vdW": [0.19, -0.68, -0.85, -1.02], "RPBE": [0.94, 0.07, -0.1, -0.27]}, "agreement": "The functionals agree on the sign at 300 °C, where they differ by up to 0.97 eV, or 137% of its mean size."}, "CH3CH(CH3)OH": {"reaction": "CH3CH(CH3)OH(g) → 1/2 C(s) + 1/2 CO2(g) + 2 CH4(g)", "electronic energy, and free energy at 200, 300 and 400 °C with each gas at 1 bar, in eV": {"rev-vdW-DF2": [-0.65, -1.7, -1.89, -2.07], "r²SCAN+rVV10": [-0.63, -1.68, -1.87, -2.05], "optB88-vdW": [-0.7, -1.75, -1.94, -2.12], "RPBE": [-0.94, -1.99, -2.18, -2.36]}, "agreement": "The functionals agree on the sign at 300 °C, where they differ by up to 0.31 eV, or 16% of its mean size."}}, "decomposition_in_the_gas": {"method": "Single points in Gaussian bases in our DFT code, on PBE0-D3(BJ) structures, for the single steps that a search with the learned potential OrbMol-v2 found likeliest. Saddles have transition-state theory's rates, and bonds that break without one a ceiling, from rejoining at every collision. The rates are for 10 Pa of the vapour in 100 Pa of N2, and are forward ones alone, so less is lost where the products rejoin. Surfaces, chains and routes of several steps aren't counted, and can be far faster. Against 5 measured rates of silanes' and aluminium alkyls' eliminations at high pressure, the rates were off by a mean factor of 18.1 in ωB97M-V, 19.8 in PBE0-D3(BJ) and 86.0 in r²SCAN-D4. As free-energy barriers, in ωB97M-V, 8 differences between them of over 0.2 eV (0.68 on average) were 29% off, and 100% had the right sign. So ωB97M-V missed our pass mark (tenfold, with differences under 50% off and 85% right in sign). No transition metal's rate was checked, nor the slowing at low pressure. These rates aren't in the simulation.", "[RhCl(CO)2]2": {"fastest_at_400_°C": "Rh2Cl2(CO)4 → Rh2Cl2(CO)3 + CO", "log10 of a ceiling on the calculated channels' forward rate per second at 200, 300 and 400 °C": {"ωB97M-V": [-3.2, 0.6, 3.3], "PBE0-D3(BJ)": [-6.4, -2.0, 1.1], "r²SCAN-D4": [-8.6, -3.8, -0.5], "ωB97M(2)": [-6.1, -1.8, 1.2]}, "notes_on_the_results": {"doubts": ["The splitting of Rh2Cl2(CO)4 isn't counted as decomposition. In ωB97M-V, under 0.1% of the formula units in 10 Pa are single RhCl(CO)2 at 100 °C, and 0.156% at 400 °C. The total lacks their reactions with each other, and the oligomers' own channels, but for a neutral ligand's loss."]}}, "CH3CH(CH3)OH": {"fastest_at_400_°C": "CH3CH(CH3)OH → CH3CHCH2 + H2O", "log10 of the calculated channels' forward rate per second at 200, 300 and 400 °C": {"ωB97M-V": [-16.1, -10.9, -7.3], "PBE0-D3(BJ)": [-15.7, -10.5, -6.9], "r²SCAN-D4": [-14.0, -9.2, -5.6], "ωB97M(2)": [-16.6, -11.3, -7.6], "CCSD(T)": [-16.9, -11.6, -7.8]}}}}, "simulated_growth": {"about": "Simulated every 25 °C. Growth is the metal's atoms a nm² in the last cycle, and counts from 0.15. It's unlimited, as in chemical vapour deposition, if it's over 30 or if a dose of the precursor by itself still deposits over a quarter as much after 200 to 1,900 s of it, on the shared steps, which lack any traps or routes that this cycle's add. That deposit may then still be changing, by tenfold or more. What one reactant deposits otherwise is named at about that share, and etching is a net loss of the metal. Such rates assume an endless supply of gas. Self-limited growth needn't be saturated, since the cycle may clear the residues that stop a reactant by itself. A window is where growth is self-limited, the metal's share of the deposit is within 9 at.% of the film's, the precursor doesn't go on depositing with its residues, and no foreign solid is named. One is named only if it's favoured at the end of every dose (in unlimited growth, of the precursor's), among the elements and the incomplete set of compounds, nearly all binary, that were calculated. The face also has to hold over one atom a nm² of each of its foreign elements, even if only in whole ligands, so a solid may be favoured within a window too. Of several, the one that gains most for each of its atoms is named, though another may be more stable. All four functionals put every checked deposition from a halide, a carbonyl or RuO4 too far uphill, by about half of its enthalpy's mean size, so a lack of growth, or etching, may be false even where they agree.", "doubt": "The precursor's carbon has no sink in the model's main runs, so any that stays shuts the face, and limits the growth by assumption. A lack of deposition by the precursor alone, or a window's upper end, is therefore no sign that it's stable. In the other limit, if its carbon can also become graphite with no barrier, which may be too easy, the precursor alone first goes on depositing at 250 °C in rev-vdW-DF2. Only bare C atoms and chains become graphite, so any other fragments can jam the face, and delay that by over 100 K. RhCl3 (which is assumed to be as volatile as RhI3) leaves as fast as its vapour pressure in the model allows at 475 to 650 °C in rev-vdW-DF2; 550 to 650 °C in r²SCAN+rVV10; 525 to 650 °C in optB88-vdW. That rate is an upper bound, and the pressure can be several powers of ten off, so any etching, onset or end of growth there is unsure. At 250 °C in rev-vdW-DF2; 300 to 325 °C in r²SCAN+rVV10; 250 to 275 °C in optB88-vdW the face grows under a layer of RhCl3*, whose volatility is assumed and whose size is rough, so that growth may be false.", "rev-vdW-DF2": {"outcomes": {"50 to 75 °C": "no growth of Rh, with solid C favoured", "100 to 225 °C": "no growth of Rh", "250 to 425 °C": "unlimited growth", "450 to 650 °C": "unlimited growth, with solid C favoured"}, "°C": [100, 150, 200, 250, 300, 350, 400], "Rh in a cycle": [0, 0, 0.013, 0.46, 4.2, 29, 220], "Rh from the precursor alone, with no sink for its carbon": [0.021, 0, 0.0092, 0.24, 3.5, 29, 220], "Rh from the precursor alone, if its residues can form solids, and its carbon graphite, with no barrier": [0.021, 0, 0.0092, 0.24, 3.5, 29, 220], "still_changing_in_the_last_cycle": "100 and 500 to 525 °C", "C left in broken ligands by its first dose": [0, 0, 0, 0, 0, 0, 0], "at_225_°C_where_the_cycles_give_no_growth": {"left_on_each_nm2": {"RhCl3*": 2.2, "Cl*": 1.6}, "most_limiting_step": "2 Cl* → Cl2(g), in the dose and purge of [RhCl(CO)2]2. Its barrier on the bare face is 4.38 eV. Made ten times faster both ways, it raises the growth a few cycles later from 0.084 to 0.19, the most of 4 tried that pile up no residue. Over the last 20 of 200 more cycles the mean growth is 0.19 with that haste, and 0.084 without."}}, "r²SCAN+rVV10": {"outcomes": {"50 to 125 °C": "no growth of Rh, with solid C favoured", "150 to 275 °C": "no growth of Rh", "300 to 450 °C": "unlimited growth", "475 to 650 °C": "unlimited growth, with solid C favoured"}, "°C": [100, 150, 200, 250, 300, 350, 400], "Rh in a cycle": [0, 0, 0, 0.013, 0.33, 3.1, 15], "Rh from the precursor alone, with no sink for its carbon": [0.019, 0, 0, 0.009, 0.17, 2.2, 15], "Rh from the precursor alone, if its residues can form solids, and its carbon graphite, with no barrier": [0.019, 0, 0, 0.009, 0.17, 2.2, 15], "still_changing_in_the_last_cycle": "125 and 525 to 550 °C", "earlier_cycles_that_did_grow_where_the_last_doesn't,_if_ten_or_more": {"150 °C": 10}, "C left in broken ligands by its first dose": [0, 0, 0, 0, 0, 0, 0], "at_275_°C_where_the_cycles_give_no_growth": {"left_on_each_nm2": {"RhCl3*": 2.2, "Cl*": 1.5}, "most_limiting_step": "2 Cl* → Cl2(g), in the dose and purge of [RhCl(CO)2]2. Its barrier on the bare face is 5.01 eV. Made ten times faster both ways, it raises the growth a few cycles later from 0.072 to 0.16, the most of 4 tried that pile up no residue. Over the last 20 of 200 more cycles the mean growth is 0.16 with that haste, and 0.072 without."}}, "optB88-vdW": {"outcomes": {"50 to 75 °C": "no growth of Rh, with solid C favoured", "100 to 225 °C": "no growth of Rh", "250 to 400 °C": "unlimited growth", "425 to 650 °C": "unlimited growth, with solid C favoured"}, "°C": [100, 150, 200, 250, 300, 350, 400], "Rh in a cycle": [0, 0, 0.0098, 0.35, 3.6, 22, 160], "Rh from the precursor alone, with no sink for its carbon": [0, 0, 0.006, 0.18, 2.6, 22, 160], "Rh from the precursor alone, if its residues can form solids, and its carbon graphite, with no barrier": [0, 0, 0.006, 0.18, 2.6, 22, 160], "still_changing_in_the_last_cycle": "525 °C", "C left in broken ligands by its first dose": [0, 0, 0, 0, 0, 0, 0], "at_225_°C_where_the_cycles_give_no_growth": {"left_on_each_nm2": {"Cl*": 0.8}, "most_limiting_step": "2 Cl* → Cl2(g), in the dose and purge of [RhCl(CO)2]2. Its barrier on the bare face is 4.31 eV. Made ten times faster both ways, it raises the growth a few cycles later from 0.064 to 0.14, the most of 4 tried that pile up no residue. Over the last 20 of 200 more cycles the mean growth is 0.14 with that haste, and 0.064 without."}}, "RPBE": {"outcomes": {"50 to 125 °C": "no growth of Rh", "150 to 650 °C": "unlimited growth"}, "°C": [100, 150, 200, 250, 300, 350, 400], "Rh in a cycle": [0, 0.19, 6.5, 89, 540, 1700, 2500], "Rh from the precursor alone, with no sink for its carbon": [0.0086, 0.23, 6.5, 89, 540, 1700, 2500], "Rh from the precursor alone, if its residues can form solids, and its carbon graphite, with no barrier": [0.0086, 0.23, 6.5, 89, 540, 1700, 2500], "still_changing_in_the_last_cycle": "50 °C", "C left in broken ligands by its first dose": [0, 0, 0, 0, 0, 0, 0], "at_125_°C_where_the_cycles_give_no_growth": {"left_on_each_nm2": {"Cl*": 4.4, "RhCl3*": 1.1}, "most_limiting_step": "RhCl3* → RhCl3(g), in the dose and purge of CH3CH(CH3)OH. Its barrier on the bare face is 3.10 eV. Made ten times faster both ways, it raises the growth a few cycles later from 0.041 to 0.078, the most of 3 tried that pile up no residue. Over the last 20 of 200 more cycles the mean growth is 0.073 with that haste, and 0.041 without. The gas's vapour pressure may be what limits it."}}, "rev-vdW-DF2, if every adsorbate crowds every other": {"50 to 75 °C": "no growth of Rh, with solid C favoured", "100 to 225 °C": "no growth of Rh", "250 to 475 °C": "unlimited growth", "500 to 650 °C": "unlimited growth, with solid C favoured"}, "rev-vdW-DF2, if a metal atom can join or leave the film with one halogen, as at a kink": {"50 to 75 °C": "no growth of Rh, with solid C favoured", "100 to 200 °C": "no growth of Rh", "225 to 425 °C": "unlimited growth", "450 to 650 °C": "unlimited growth, with solid C favoured"}}, "one_simulated_cycle": {"about": "Cycle 59 of rev-vdW-DF2's simulation at 250 °C, on each nm². Only the largest amounts are given.", "doses": [{"dose": "[RhCl(CO)2]2", "gases_given_off_less_taken_up": {"CO(g)": 0.92, "RhCl(CO)2(g)": -0.46, "Cl2(g)": 0.19}, "left_after_its_purge": {"RhCl3*": 2.1, "Cl*": 1.8}}, {"dose": "CH3CH(CH3)OH", "gases_given_off_less_taken_up": {"Cl2(g)": 0.035}, "left_after_its_purge": {"Cl*": 2.7, "RhCl3*": 1.8}}]}, "simulated_window_up_to_400_°C": {"rev-vdW-DF2": "none", "r²SCAN+rVV10": "none", "optB88-vdW": "none", "RPBE": "none", "agreement": "No functional has one.", "rev-vdW-DF2, if every adsorbate crowds every other": "none", "rev-vdW-DF2, if a metal atom can join or leave the film with one halogen, as at a kink": "none"}}